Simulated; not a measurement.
{"formula": "CaAuIn5", "space_group": "P4/mmm", "property": "Bader charges", "method": {"name": "r²SCAN, with Bader's analysis of the density", "program": "our DFT code", "known_error": "In our tests on over 100 crystals, our DFT code's and VASP's mean charges of an element differed by 0.01 e in the median, and by about 0.3 e at most, in perchlorates, where our DFT code's match a calculation with all the electrons."}, "notes": ["Sites are numbered by element in the order of the structure's list, and are given only where an element's atoms differ by 0.05 e or more.", "A Bader charge is not an oxidation state: in a salt it's usually smaller, and in an alloy it also counts how the atoms share the space.", "Our own script averages the atoms' charges, and gives any maximum of the density on a bond between two like atoms of a non-metal or metalloid to those atoms.", "Electrons between the atoms, as in an electride, count as an atom's unless the density has a maximum there.", "The values leave out spin–orbit coupling."], "values": {"mean_charges_e": {"Ca": 1.3, "Au": -1.11, "In": -0.04}, "charges_of_unlike_sites_e": {"In1": -0.37, "In2": 0.04}, "mean_basin_volumes_Å3": {"Ca": 14.4, "Au": 26.2, "In": 26.7}}, "structure": {"cell": {"a": 4.811, "c": 7.525}, "sites": [["Ca", "1a", 0, 0, 0], ["Au", "1b", 0, 0, 0.5], ["In", "1c", 0.5, 0.5, 0], ["In", "4i", 0, 0.5, 0.2914]], "relaxed_in": "r²SCAN", "starting_structure": "a calculated one from the Alexandria database"}, "ground_state": {"method": "r²SCAN", "program": "our DFT code", "energy_above_hull_meV_per_atom": 41, "magnetic_order": "none"}, "run_times": {"this_property": ["Our DFT code, r²SCAN single point with Bader charges (7 atoms, 512 k-points): 14 s on 4 vCPUs (AMD EPYC)."]}}